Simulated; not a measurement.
{"formula": "PtPb4", "space_group": "P4/nbm", "property": "electric field gradients and quadrupole couplings", "method": {"name": "r²SCAN", "program": "dft", "known_error": "These runs use's own PAW data, which differ from the ground state's."}, "notes": ["The gradients are for atoms at rest. Vzz is the tensor's principal value of largest size.", "Spin–orbit coupling is left out, which can move the gradients at and beside Pt and Pb. In our tests it moved some heavy elements' by next to nothing, and Bi's in Bi₂Se₃ by over half.", "We haven't compared a gradient at Pt and Pb with measurement, so the known error doesn't cover it."], "caution": "Some of these results are doubtful; see the notes after them.", "structure": {"origin_choice": 2, "cell": {"a": 6.74, "c": 6.069}, "sites": [["Pt", "2a", 0.25, 0.25, 0], ["Pb", "8m", 0.0753, 0.9247, 0.2517]], "relaxed_in": "r²SCAN", "starting_structure": "a measured one from the Crystallography Open Database"}, "values": {"sites": {"Pt": {"Vzz_1e21_V_per_m2": 6.96, "asymmetry": 0.0, "Vzz_axis": "along c"}, "Pb": {"Vzz_1e21_V_per_m2": -10.1, "asymmetry": 0.97}}}, "ground_state": {"method": "r²SCAN", "program": "dft", "energy_above_hull_meV_per_atom": 0, "magnetic_order": "none"}, "notes_on_the_results": {"notes": ["By Löwdin's projections in the DFT code, Pt's d orbitals hold 9.09 electrons, and dxy + dx²−y² − (dxz + dyz)/2 − dz² is −0.07, with z along the axis of Vzz. These counts move charge from anions to cations, so they compare only between sites with like neighbours, and to about 0.03 electron. A positive imbalance makes Vzz more positive, but uneven p orbitals, which aren't counted, often outweigh it.", "The gradient at Pt is what is left of large parts that cancel.", "At Pb, a coarser mesh of k-points may change the gradient by up to a quarter, or by 0.04 × 10²¹ V/m² where it is small.", "Where the asymmetry is near 1, Vzz's sign and axis say little."]}, "run_times": {"this_property": ["r²SCAN single point with electric field gradients (10 atoms, 1,458 k-points): 78 s on 4 vCPUs (Intel Xeon).", "r²SCAN single point with electric field gradients on a coarser k-mesh as a check (10 atoms, 686 k-points): 33 s on 4 vCPUs (Intel Xeon).", "r²SCAN single point (10 atoms, 320 k-points): 37 s on 4 vCPUs (AMD EPYC).", "Together these used 9.9 vCPU-minutes."]}}